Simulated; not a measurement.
{"formula": "La6ZnAl3", "space_group": "P2_1/m", "property": "Bader charges", "method": {"name": "r²SCAN, with Bader's analysis of the density", "program": "our DFT code", "known_error": "In our tests on over 100 crystals, our DFT code's and VASP's mean charges of an element differed by 0.01 e in the median, and by about 0.3 e at most, in perchlorates, where our DFT code's match a calculation with all the electrons."}, "notes": ["Sites are numbered by element in the order of the structure's list, and are given only where an element's atoms differ by 0.05 e or more.", "A Bader charge is not an oxidation state: in a salt it's usually smaller, and in an alloy it also counts how the atoms share the space.", "Our own script averages the atoms' charges, and gives any maximum of the density on a bond between two like atoms of a non-metal or metalloid to those atoms.", "Electrons between the atoms, as in an electride, count as an atom's unless the density has a maximum there."], "structure": {"cell": {"a": 9.587, "b": 5.275, "c": 11.903, "beta": 107.25}, "sites": [["La", "2e", 0.0351, 0.25, 0.4187], ["La", "2e", 0.2458, 0.25, 0.0015], ["La", "2e", 0.3766, 0.25, 0.3569], ["La", "2e", 0.4036, 0.25, 0.6258], ["La", "2e", 0.6567, 0.25, 0.19], ["La", "2e", 0.8404, 0.25, 0.8309], ["Zn", "2e", 0.5379, 0.25, 0.9047], ["Al", "2e", 0.1187, 0.25, 0.7233], ["Al", "2e", 0.7305, 0.25, 0.529], ["Al", "2e", 0.9641, 0.25, 0.129]], "relaxed_in": "r²SCAN", "starting_structure": "a calculated one from the Alexandria database"}, "values": {"mean_charges_e": {"La": 0.84, "Zn": -1.29, "Al": -1.25}, "charges_of_unlike_sites_e": {"La1": 0.98, "La2": 1.02, "La3": 0.46, "La4": 0.63, "La5": 1.01, "La6": 0.92, "Al1": -1.13, "Al2": -1.37, "Al3": -1.24}, "mean_basin_volumes_Å3": {"La": 27.4, "Zn": 29.6, "Al": 31.2}}, "ground_state": {"method": "r²SCAN", "program": "our DFT code", "energy_above_hull_meV_per_atom": 48, "magnetic_order": "none"}, "run_times": {"this_property": ["Our DFT code, r²SCAN single point with Bader charges (20 atoms, 168 k-points): 33 s on 16 vCPUs (AMD EPYC)."]}}